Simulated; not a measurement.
{"series": "added X (6.3 per nm², or 1 for each (1×1) cell of the unreconstructed face), on bare Ge(100), with buckled dimers (p(2×2))", "what_changes": "the halogen X", "about": "These values are gathered from the members' own records, and the series may have further members that aren't given here. A pair of members is compared in the methods that have both. The methods disagree on it if two put it in opposite orders, each by more than any stated margin, and it's otherwise too close to tell if one is within that margin. Signs are counted likewise. A percentage is null where the mean size is within the margin. Agreement between methods doesn't show that they're right.", "quantities": [{"quantity": "the mean energy of 1/2 X₂(g) → X(surface), in eV", "methods_and_checks": ["r²SCAN+rVV10, on the lowest structures that a search on learned potentials and DFT's relaxations found. A mean or a change counts from the starting surface. RPBE, rev-vdW-DF2 and HSE06 are single points on the r²SCAN+rVV10 structures and lattice, and of those only rev-vdW-DF2 has dispersion. The cell keeps the untreated lattice, so a modified layer can be strained. Energies have no zero-point, thermal or spin–orbit terms, and none is a barrier. Against measurements, r²SCAN+rVV10 overbound atoms on metals by a mean 12% of their bonds (28% for halogens), where RPBE erred by 5%, and its shifts of levels were off by 38%. Both missed our marks. No binding energy was checked on a semiconductor."], "members": [{"member": "F", "note": "The added atoms lie on the surface, and break none of its back bonds.", "r²SCAN+rVV10": -3.75, "RPBE": -3.28, "rev-vdW-DF2": -3.44, "HSE06": -3.64}, {"member": "Cl", "note": "The added atoms lie on the surface, and break none of its back bonds. Its own record lists a doubt.", "r²SCAN+rVV10": -2.24, "RPBE": -1.74, "rev-vdW-DF2": -1.96, "HSE06": -2.05}, {"member": "Br", "note": "The added atoms lie on the surface, and break none of its back bonds.", "r²SCAN+rVV10": -1.99, "RPBE": -1.43, "rev-vdW-DF2": -1.71, "HSE06": -1.77}, {"member": "I", "note": "The added atoms lie on the surface, and break none of its back bonds.", "r²SCAN+rVV10": -1.6, "RPBE": -0.96, "rev-vdW-DF2": -1.37, "HSE06": -1.33}], "agreement": {"margin": 0.03, "all methods": {"on_each_member's_sign": {"agree": 4, "disagree": 0}, "on_each_pair's_order": {"agree": 6, "disagree": 0}}, "RPBE against r²SCAN+rVV10": {"on_each_member's_sign": {"agree": 4, "disagree": 0}, "on_each_pair's_order": {"agree": 6, "disagree": 0}, "mean_difference": 0.543, "mean_absolute_difference_as_percent_of_the_mean_size": 22.7, "mean_absolute_difference_in_changes_between_members_as_percent_of_their_mean_size": 8.5}, "rev-vdW-DF2 against r²SCAN+rVV10": {"on_each_member's_sign": {"agree": 4, "disagree": 0}, "on_each_pair's_order": {"agree": 6, "disagree": 0}, "mean_difference": 0.275, "mean_absolute_difference_as_percent_of_the_mean_size": 11.5, "mean_absolute_difference_in_changes_between_members_as_percent_of_their_mean_size": 3.6}, "HSE06 against r²SCAN+rVV10": {"on_each_member's_sign": {"agree": 4, "disagree": 0}, "on_each_pair's_order": {"agree": 6, "disagree": 0}, "mean_difference": 0.198, "mean_absolute_difference_as_percent_of_the_mean_size": 8.2, "mean_absolute_difference_in_changes_between_members_as_percent_of_their_mean_size": 7.6}}}, {"quantity": "the rise of the vacuum level over the slab's inside, in eV", "methods_and_checks": ["r²SCAN+rVV10, on the lowest structures that a search on learned potentials and DFT's relaxations found. A mean or a change counts from the starting surface. RPBE, rev-vdW-DF2 and HSE06 are single points on the r²SCAN+rVV10 structures and lattice, and of those only rev-vdW-DF2 has dispersion. The cell keeps the untreated lattice, so a modified layer can be strained. Energies have no zero-point, thermal or spin–orbit terms, and none is a barrier. Against measurements, r²SCAN+rVV10 overbound atoms on metals by a mean 12% of their bonds (28% for halogens), where RPBE erred by 5%, and its shifts of levels were off by 38%. Both missed our marks. No binding energy was checked on a semiconductor."], "members": [{"member": "F", "r²SCAN+rVV10": 2.2, "RPBE": 2.18, "rev-vdW-DF2": 2.24, "HSE06": 2.4}, {"member": "Cl", "note": "Its own record lists a doubt.", "r²SCAN+rVV10": 1.38, "RPBE": 1.42, "rev-vdW-DF2": 1.42, "HSE06": 1.52}, {"member": "Br", "r²SCAN+rVV10": 1.04, "RPBE": 1.06, "rev-vdW-DF2": 1.07, "HSE06": 1.17}, {"member": "I", "r²SCAN+rVV10": 0.63, "RPBE": 0.65, "rev-vdW-DF2": 0.66, "HSE06": 0.74}], "agreement": {"margin": 0.03, "all methods": {"on_each_member's_sign": {"agree": 4, "disagree": 0}, "on_each_pair's_order": {"agree": 6, "disagree": 0}}, "RPBE against r²SCAN+rVV10": {"on_each_member's_sign": {"agree": 4, "disagree": 0}, "on_each_pair's_order": {"agree": 6, "disagree": 0}, "mean_difference": 0.015, "mean_absolute_difference_as_percent_of_the_mean_size": 1.9, "mean_absolute_difference_in_changes_between_members_as_percent_of_their_mean_size": 3.6}, "rev-vdW-DF2 against r²SCAN+rVV10": {"on_each_member's_sign": {"agree": 4, "disagree": 0}, "on_each_pair's_order": {"agree": 6, "disagree": 0}, "mean_difference": 0.035, "mean_absolute_difference_as_percent_of_the_mean_size": 2.7, "mean_absolute_difference_in_changes_between_members_as_percent_of_their_mean_size": 0.8}, "HSE06 against r²SCAN+rVV10": {"on_each_member's_sign": {"agree": 4, "disagree": 0}, "on_each_pair's_order": {"agree": 6, "disagree": 0}, "mean_difference": 0.145, "mean_absolute_difference_as_percent_of_the_mean_size": 11.0, "mean_absolute_difference_in_changes_between_members_as_percent_of_their_mean_size": 5.5}}}, {"quantity": "the energy to take off GeX(g), in eV", "methods_and_checks": ["r²SCAN+rVV10. Each value is one local removal from the lowest structure that a search found, with ligands from within 5 Å. What stays behind was only relaxed, so a value is an upper bound, and can jump by several eV between members with the atom that was within reach and how well its hole heals. All the methods share those structures, so their agreement doesn't make such a jump a trend in etching. None has been checked against a measurement. RPBE, rev-vdW-DF2 and HSE06 are single points on the r²SCAN+rVV10 structures and lattice, and of those only rev-vdW-DF2 has dispersion. The cell keeps the untreated lattice, so a modified layer can be strained. Energies have no zero-point, thermal or spin–orbit terms, and none is a barrier."], "members": [{"member": "F", "note": "Bonds cut: 3 Ge–Ge. It had 1 of its 1 ligand already.", "r²SCAN+rVV10": 4.34, "RPBE": 3.06, "rev-vdW-DF2": 3.48, "HSE06": 4.21}, {"member": "Cl", "note": "Bonds cut: 3 Ge–Ge. It had 1 of its 1 ligand already. With the rest in its lowest known form it would be 4.51 eV in r²SCAN+rVV10. Its own record lists a doubt.", "r²SCAN+rVV10": 4.74, "RPBE": 3.3, "rev-vdW-DF2": 3.93, "HSE06": 4.5}, {"member": "Br", "note": "Bonds cut: 3 Ge–Ge. It had 1 of its 1 ligand already.", "r²SCAN+rVV10": 4.8, "RPBE": 3.21, "rev-vdW-DF2": 3.96, "HSE06": 4.51}, {"member": "I", "note": "Bonds cut: 3 Ge–Ge. It had 1 of its 1 ligand already. Its own record lists a doubt.", "r²SCAN+rVV10": 4.21, "RPBE": 2.43, "rev-vdW-DF2": 3.33, "HSE06": 3.81}], "agreement": {"margin": 0.03, "all methods": {"on_each_member's_sign": {"agree": 4, "disagree": 0}, "on_each_pair's_order": {"agree": 5, "disagree": 1}}, "RPBE against r²SCAN+rVV10": {"on_each_member's_sign": {"agree": 4, "disagree": 0}, "on_each_pair's_order": {"agree": 5, "disagree": 1}, "mean_difference": -1.52, "mean_absolute_difference_as_percent_of_the_mean_size": 33.7, "mean_absolute_difference_in_changes_between_members_as_percent_of_their_mean_size": 76.0}, "rev-vdW-DF2 against r²SCAN+rVV10": {"on_each_member's_sign": {"agree": 4, "disagree": 0}, "on_each_pair's_order": {"agree": 5, "disagree": 0, "too_close_to_tell": 1}, "mean_difference": -0.847, "mean_absolute_difference_as_percent_of_the_mean_size": 18.7, "mean_absolute_difference_in_changes_between_members_as_percent_of_their_mean_size": 10.6}, "HSE06 against r²SCAN+rVV10": {"on_each_member's_sign": {"agree": 4, "disagree": 0}, "on_each_pair's_order": {"agree": 5, "disagree": 0, "too_close_to_tell": 1}, "mean_difference": -0.265, "mean_absolute_difference_as_percent_of_the_mean_size": 5.9, "mean_absolute_difference_in_changes_between_members_as_percent_of_their_mean_size": 39.6}}}, {"quantity": "the energy to take off GeX₂(g), in eV", "methods_and_checks": ["r²SCAN+rVV10. Each value is one local removal from the lowest structure that a search found, with ligands from within 5 Å. What stays behind was only relaxed, so a value is an upper bound, and can jump by several eV between members with the atom that was within reach and how well its hole heals. All the methods share those structures, so their agreement doesn't make such a jump a trend in etching. None has been checked against a measurement. RPBE, rev-vdW-DF2 and HSE06 are single points on the r²SCAN+rVV10 structures and lattice, and of those only rev-vdW-DF2 has dispersion. The cell keeps the untreated lattice, so a modified layer can be strained. Energies have no zero-point, thermal or spin–orbit terms, and none is a barrier."], "members": [{"member": "F", "note": "Bonds cut: 3 Ge–Ge and 1 Ge–F. It had 1 of its 2 ligands, and took 1 from other atoms.", "r²SCAN+rVV10": 2.93, "RPBE": 1.34, "rev-vdW-DF2": 1.84, "HSE06": 2.62}, {"member": "Cl", "note": "Bonds cut: 3 Ge–Ge and 1 Ge–Cl. It had 1 of its 2 ligands, and took 1 from other atoms. With the rest in its lowest known form it would be 3.43 eV in r²SCAN+rVV10. Its own record lists a doubt.", "r²SCAN+rVV10": 3.69, "RPBE": 1.76, "rev-vdW-DF2": 2.63, "HSE06": 3.2}, {"member": "Br", "note": "Bonds cut: 3 Ge–Ge and 1 Ge–Br. It had 1 of its 2 ligands, and took 1 from other atoms.", "r²SCAN+rVV10": 3.82, "RPBE": 1.63, "rev-vdW-DF2": 2.72, "HSE06": 3.22}, {"member": "I", "note": "Bonds cut: 3 Ge–Ge and 1 Ge–I. It had 1 of its 2 ligands, and took 1 from other atoms.", "r²SCAN+rVV10": 3.52, "RPBE": 1.06, "rev-vdW-DF2": 2.46, "HSE06": 2.76}], "agreement": {"margin": 0.03, "all methods": {"on_each_member's_sign": {"agree": 4, "disagree": 0}, "on_each_pair's_order": {"agree": 4, "disagree": 2}}, "RPBE against r²SCAN+rVV10": {"on_each_member's_sign": {"agree": 4, "disagree": 0}, "on_each_pair's_order": {"agree": 4, "disagree": 2}, "mean_difference": -2.04, "mean_absolute_difference_as_percent_of_the_mean_size": 58.5, "mean_absolute_difference_in_changes_between_members_as_percent_of_their_mean_size": 101.1}, "rev-vdW-DF2 against r²SCAN+rVV10": {"on_each_member's_sign": {"agree": 4, "disagree": 0}, "on_each_pair's_order": {"agree": 6, "disagree": 0}, "mean_difference": -1.08, "mean_absolute_difference_as_percent_of_the_mean_size": 30.9, "mean_absolute_difference_in_changes_between_members_as_percent_of_their_mean_size": 5.3}, "HSE06 against r²SCAN+rVV10": {"on_each_member's_sign": {"agree": 4, "disagree": 0}, "on_each_pair's_order": {"agree": 5, "disagree": 0, "too_close_to_tell": 1}, "mean_difference": -0.54, "mean_absolute_difference_as_percent_of_the_mean_size": 15.5, "mean_absolute_difference_in_changes_between_members_as_percent_of_their_mean_size": 51.4}}}, {"quantity": "the energy to take off GeX₄(g), in eV", "methods_and_checks": ["r²SCAN+rVV10. Each value is one local removal from the lowest structure that a search found, with ligands from within 5 Å. What stays behind was only relaxed, so a value is an upper bound, and can jump by several eV between members with the atom that was within reach and how well its hole heals. All the methods share those structures, so their agreement doesn't make such a jump a trend in etching. None has been checked against a measurement. RPBE, rev-vdW-DF2 and HSE06 are single points on the r²SCAN+rVV10 structures and lattice, and of those only rev-vdW-DF2 has dispersion. The cell keeps the untreated lattice, so a modified layer can be strained. Energies have no zero-point, thermal or spin–orbit terms, and none is a barrier."], "members": [{"member": "F", "note": "Bonds cut: 3 Ge–Ge and 3 Ge–F. It had 1 of its 4 ligands, and took 3 from other atoms. With the rest in its lowest known form it would be 3.64 eV in r²SCAN+rVV10.", "r²SCAN+rVV10": 3.77, "RPBE": 2.51, "rev-vdW-DF2": 2.97, "HSE06": 3.36}, {"member": "Cl", "note": "Bonds cut: 3 Ge–Ge and 3 Ge–Cl. It had 1 of its 4 ligands, and took 3 from other atoms. Its own record lists a doubt.", "r²SCAN+rVV10": 4.59, "RPBE": 2.58, "rev-vdW-DF2": 3.66, "HSE06": 3.91}, {"member": "Br", "note": "Bonds cut: 3 Ge–Ge and 3 Ge–Br. It had 1 of its 4 ligands, and took 3 from other atoms. With the rest in its lowest known form it would be 4.89 eV in r²SCAN+rVV10.", "r²SCAN+rVV10": 5.2, "RPBE": 2.88, "rev-vdW-DF2": 4.24, "HSE06": 4.33}, {"member": "I", "note": "Bonds cut: 3 Ge–Ge and 3 Ge–I. It had 1 of its 4 ligands, and took 3 from other atoms.", "r²SCAN+rVV10": 4.85, "RPBE": 1.76, "rev-vdW-DF2": 3.81, "HSE06": 3.66}], "agreement": {"margin": 0.03, "all methods": {"on_each_member's_sign": {"agree": 4, "disagree": 0}, "on_each_pair's_order": {"agree": 4, "disagree": 2}}, "RPBE against r²SCAN+rVV10": {"on_each_member's_sign": {"agree": 4, "disagree": 0}, "on_each_pair's_order": {"agree": 4, "disagree": 2}, "mean_difference": -2.17, "mean_absolute_difference_as_percent_of_the_mean_size": 47.1, "mean_absolute_difference_in_changes_between_members_as_percent_of_their_mean_size": 127.5}, "rev-vdW-DF2 against r²SCAN+rVV10": {"on_each_member's_sign": {"agree": 4, "disagree": 0}, "on_each_pair's_order": {"agree": 6, "disagree": 0}, "mean_difference": -0.932, "mean_absolute_difference_as_percent_of_the_mean_size": 20.3, "mean_absolute_difference_in_changes_between_members_as_percent_of_their_mean_size": 16.5}, "HSE06 against r²SCAN+rVV10": {"on_each_member's_sign": {"agree": 4, "disagree": 0}, "on_each_pair's_order": {"agree": 5, "disagree": 1}, "mean_difference": -0.787, "mean_absolute_difference_as_percent_of_the_mean_size": 17.1, "mean_absolute_difference_in_changes_between_members_as_percent_of_their_mean_size": 55.6}}}]}